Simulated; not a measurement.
{"formula": "Ti2Ni9Al", "space_group": "P4/mmm", "property": "electric field gradients and quadrupole couplings", "method": {"name": "r²SCAN", "program": "our DFT code", "known_error": "In our tests on 74 crystals, none a known magnet or with a U, 83 quadrupole couplings lay typically 10% from the measured ones, but small ones can be far off, and in four salts with nearly degenerate d orbitals Fe's Mössbauer splittings were mostly 1.6 to 3 times too large."}, "notes": ["The gradients are for atoms at rest. Vzz is the tensor's principal value of largest size. A coupling is the size of eQVzz/h, for the isotope's tabulated quadrupole moment Q (Stone, IAEA, INDC(NDS)-0833, 2021). A site's number counts its element's sites in the structure's order.", "The gradient at Ni1, Ni2, Ni3 and Ni4 is less sure than the known error says. In our repeats of gradients over 0.3 × 10²¹ V/m² that passed our other checks, our DFT code's and VASP's sizes differed by over a quarter at 17 of 48 sites of Ni and 12 of 44 of Ir, against 4% of all others.", "The gradients are those of the magnetic state, whose order, uneven filling of the orbitals or slight distortion can give a site a gradient or an asymmetry that the structure's symmetry forbids. Where it makes a site's atoms differ, the largest is given. An NQR line leaves out the hyperfine field of that order, which would split it."], "caution": "Some of these results are doubtful; see the notes after them.", "values": {"sites": {"Ti": {"Vzz_1e21_V_per_m2": 0.23, "asymmetry": 0.0, "isotope": "49Ti", "quadrupole_coupling_size_MHz": 1.37, "highest_NQR_line_MHz": 0.293}, "Ni1": {"Vzz_1e21_V_per_m2": -1.63, "asymmetry": 0.0, "isotope": "61Ni", "quadrupole_coupling_size_MHz": 6.37, "highest_NQR_line_MHz": 3.19}, "Ni2": {"Vzz_1e21_V_per_m2": -2.98, "asymmetry": 0.06, "isotope": "61Ni", "quadrupole_coupling_size_MHz": 11.7, "highest_NQR_line_MHz": 5.83}, "Ni3": {"Vzz_1e21_V_per_m2": -3.71, "asymmetry": 0.0, "isotope": "61Ni", "quadrupole_coupling_size_MHz": 14.5, "highest_NQR_line_MHz": 7.26}, "Ni4": {"Vzz_1e21_V_per_m2": -2.98, "asymmetry": 0.05, "isotope": "61Ni", "quadrupole_coupling_size_MHz": 11.7, "highest_NQR_line_MHz": 5.83}, "Al": {"Vzz_1e21_V_per_m2": -0.04, "asymmetry": 0.0, "Vzz_axis": "along c", "isotope": "27Al", "quadrupole_coupling_size_MHz": 0.143, "highest_NQR_line_MHz": 0.043}}}, "structure": {"cell": {"a": 3.561, "c": 10.622}, "sites": [["Ti", "2g", 0, 0, 0.3296], ["Ni", "1c", 0.5, 0.5, 0], ["Ni", "2e", 0, 0.5, 0.5], ["Ni", "2h", 0.5, 0.5, 0.3318], ["Ni", "4i", 0, 0.5, 0.1641], ["Al", "1a", 0, 0, 0]], "relaxed_in": "r²SCAN", "starting_structure": "a calculated one from the Alexandria database"}, "ground_state": {"method": "r²SCAN", "program": "our DFT code", "energy_above_hull_meV_per_atom": 1, "magnetic_order": "ferromagnetic", "kind_of_order_is_decided_in_this_method": false}, "notes_on_the_results": {"notes": ["At Al, a coarser mesh of k-points changes the gradient by 36%.", "By Löwdin's projections, Al's p orbital along the axis of Vzz holds 0.89 electrons, and the two across it 0.85 each on average. These counts move charge from anions to cations, so they compare only between sites with like neighbours, and to about 0.03 electron. In our tests an imbalance of under 0.2 electron followed the gradient poorly.", "At Ti, Ni1, Ni2, Ni3 and Ni4, a coarser mesh of k-points may change the gradient by up to a quarter, or by 0.04 × 10²¹ V/m² where it is small.", "The remaining notes are on the crystal's structure and ground state.", "The magnetic order is undecided, since the lowest states are too close to rank with confidence. DFT often gives a metal weak moments that the real one lacks, so this one's may not be real."]}, "run_times": {"this_property": ["Our DFT code, r²SCAN single point with electric field gradients, 2 runs (12 atoms, spin-polarised): 34 s (726 k-points) and 45 s (1,296 k-points) on 16 vCPUs.", "Our DFT code, r²SCAN single point (12 atoms, 784 k-points, spin-polarised): 51 s on 16 vCPUs (AMD EPYC).", "Together these used 35 vCPU-minutes."]}}